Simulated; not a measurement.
{"formula": "Ba2Zn2Ga3", "space_group": "C2/m", "property": "plasma frequency and Fermi velocity", "method": {"name": "r²SCAN", "program": "The DFT code and BoltzTraP2 26.3.1", "known_error": "In our tests on 28 metals, its plasma frequencies missed the measured ones by 13% in the median and were mostly too high, most of all in the magnets Fe and FeSn, at 1.7 and 2.6 times the measured."}, "notes": ["BoltzTraP2 interpolated the bands from 2248 irreducible k-points. The sums over the Fermi surface are at 300 K, without spin–orbit coupling. The plasma frequency is Drude's, unscreened. All electrons are taken to have one mean free path λ, which isn't calculated. Correlations that make electrons heavier are left out."], "structure": {"cell": {"a": 12.691, "b": 4.32, "c": 6.932, "beta": 99.44}, "sites": [["Ba", "4i", 0.3263, 0, 0.2738], ["Zn", "4i", 0.4127, 0, 0.8124], ["Ga", "2a", 0, 0, 0], ["Ga", "4i", 0.0658, 0, 0.3727]], "relaxed_in": "r²SCAN", "starting_structure": "a calculated one from the Alexandria database"}, "values": {"plasma_frequency_eV": 3.3, "rms_fermi_velocity_1e5_m_per_s": 4.34, "resistivity_times_mean_free_path_1e-16_ohm_m2": 22.8, "lowest_plasma_frequency_eV": 1.67, "highest_plasma_frequency_eV": 4.4, "resistivity_times_mean_free_path_along_best_axis_1e-16_ohm_m2": 15.7, "resistivity_times_mean_free_path_along_worst_axis_1e-16_ohm_m2": 60.8}, "ground_state": {"method": "r²SCAN", "program": "dft", "energy_above_hull_meV_per_atom": 87, "magnetic_order": "none"}, "notes_on_the_results": {"notes": ["The plasma frequency is 4.40 eV along b, 3.26 at 2° from the normal to the ab plane and 1.67 at 2° from a, with a root mean square of 3.30. On their own k-mesh, these sums have 0.59 states per eV and atom at the Fermi level.", "The resistivity times λ is 15.7 × 10⁻¹⁶ Ω m² along b, 19.4 at 2° from the normal to the ab plane and 60.8 at 2° from a, with a harmonic mean of 22.8."]}, "run_times": {"this_property": ["r²SCAN single point with band energies, 7 runs (7 atoms, 270 k-points): from 9 s (bands at 320 k-points) to 36 s (bands at 2,248 k-points) on 16 vCPUs (AMD EPYC), summing to 1.8 min.", "BoltzTraP2, band interpolation and Boltzmann transport, 4 runs (7 atoms, 4 bands): from 4 s (121 irreducible k-points) to 28 s (2,248 irreducible k-points) on 4 vCPUs (AMD EPYC), summing to 44 s.", "Together these used 32 vCPU-minutes."]}}